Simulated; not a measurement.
{"formula": "LiMoO2", "space_group": "R-3m", "property": "band gap and magnetic moments under pressure", "method": {"name": "r²SCAN+U (U = 2.7 eV on Mo), from cells of slightly less and more volume with the shape and atoms relaxed, at 0 K", "program": "dft", "known_error": "In our tests of r²SCAN on nine mostly stiff crystals without moments, the gap's dE/d ln V was on average 1.0 eV from the measured one and its dE/dP 7 meV per GPa, though a soft crystal's error per GPa can be many times that, and those tests say nothing of a magnet's slopes."}, "notes": ["The remaining notes are on the crystal's structure and ground state.", "The gap in r²SCAN+U may be too narrow, but a U on Mo or W can also open a gap in a crystal that is really a metal.", "r²SCAN+U can choose the wrong magnetic order, or give one to a crystal that really has none."], "caution": "The crystal's structure or ground state is in some doubt; see the notes after the results.", "values": {"gap_slope_with_pressure_meV_per_GPa": -30.3, "gap_slope_with_log_volume_eV": 3.04, "least_direct_gap_slope_with_log_volume_eV": 2.7, "log_moment_slope_with_log_volume": 0.47, "hydrostatic_bulk_modulus_GPa": 100}, "structure": {"cell": {"a": 3.057, "c": 15.054}, "sites": [["Li", "3a", 0, 0, 0], ["Mo", "3b", 0, 0, 0.5], ["O", "6c", 0, 0, 0.2474]], "relaxed_in": "r²SCAN+U (U = 2.7 eV on Mo)", "starting_structure": "a calculated one from the Materials Project"}, "ground_state": {"method": "r²SCAN+U", "program": "dft", "energy_above_hull_meV_per_atom": 0, "band_gap_eV": 3.4, "magnetic_order": "antiferromagnetic"}, "notes_on_the_results": {"notes": ["With 2% less and more volume (steps of 0.02 in ln V), and the shape and atoms relaxed, in the same magnetic order, the pressure changes by +2.11 and −1.91 GPa, which is a bulk modulus of 100 GPa. Each 1% of volume changes a by 0.33% and c by 0.33%.", "The r²SCAN+U gap changes by −63 meV when squeezed and by +59 meV when stretched, so dE/d ln V is 3.04 eV and dE/dP is −30.3 meV per GPa.", "The least direct gap changes by −54 meV when squeezed and by +54 meV when stretched, so its dE/d ln V is 2.70 eV and its dE/dP is −26.9 meV per GPa.", "The integral of the spin density's size, which is 0.68 μB per atom, changes by −0.98% when squeezed and by +0.91% when stretched, so d ln m/d ln V is 0.47.", "The remaining notes are on the crystal's structure and ground state.", "The lowest calculated mixture of competing phases rests on the fitted energy of Mo, with which that metal's compounds are usually off by 0.1 eV for each of its atoms, and seldom by over 0.3. Alloys and other metal-rich compounds of Mo are left out in r²SCAN+U, and one of them might lower the mixture.", "In its magnetic order, a distortion strains the crystal by up to 1.1% and shifts atoms by up to 0.08 Å, which is averaged out in the structure that is given.", "A U works against bonds between atoms of Mo or W, and favours moments in their place. In this crystal, atoms of Mo or W have moments, and their polyhedra share edges or faces. Not all such neighbours really bond. But if these do, their moments, their couplings and the gap may be false, and a form with shorter bonds may be more stable. An oxide may also seem much more stable than it is: of 36 with such moments, the U lowered the energy above the hull in 28, and by over 100 meV per atom in 11."]}, "run_times": {"this_property": ["r²SCAN+U relaxation in a fixed cell, 9 runs (16 atoms, 216 k-points, spin-polarised): from 15 s (1 step) to 44 s (7 steps) on 16 vCPUs (AMD EPYC), summing to 4.3 min.", "r²SCAN+U single point with band energies, 3 runs (16 atoms, 216 k-points, bands at 75 k-points, spin-polarised): 15 to 17 s each on 16 vCPUs (AMD EPYC), summing to 47 s.", "Together these used 81 vCPU-minutes."]}}